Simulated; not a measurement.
{"formula": "CoPt3O8", "space_group": "R-3m", "property": "phonon spectrum", "method": {"name": "harmonic phonons by finite displacements in r²SCAN+rVV10", "program": "The DFT code for the forces and phonopy 4.13 for the interpolation, with our own scripts for the force constants and sums", "known_error": "In our tests of r²SCAN on magnetic insulators, mostly with a U, the highest optical frequency at Γ, without any longitudinal shift, was typically 1% from the measured one and at worst 35% (17 crystals), and the entropy, which lacks the spins' part, up to 22% too low (4)."}, "notes": ["The force constants are from frozen waves at 4 distinct wavevectors, on a superlattice that is at least 11 Å across.", "The LO–TO splitting is from Born charges and ε∞ found by perturbation theory with PBEsol+U, on the crystal as relaxed in PBEsol+U, with a U of 3.32 eV on Co, so the longitudinal modes and the highest frequency are less sure than the rest.", "The optical frequencies at Γ are without the shift of the longitudinal modes.", "The sums over the modes are given whether or not the crystal survives to each temperature, and leave out anharmonicity, thermal expansion and the spins' part.", "An instability between the calculated wavevectors could be missed, as could a weak one to a uniform strain.", "The Debye temperature is that of a Debye spectrum with the same mean frequency, and can lie far from the usual one, which rests on the sound waves.", "Wavevectors q are in the reciprocal axes of the conventional cell.", "The values leave out spin–orbit coupling.", "The remaining notes are on the crystal's structure and ground state.", "Without a U, the gap in r²SCAN+rVV10 of a compound with moments on an open d shell can be several times too narrow.", "r²SCAN+rVV10 can choose the wrong magnetic order, or give one to a crystal that really has none."], "caution": "Some of these results are doubtful; see the notes after them.", "structure": {"cell": {"a": 6.081, "c": 12.753}, "sites": [["Co", "3a", 0, 0, 0], ["Pt", "9e", 0.5, 0, 0], ["O", "6c", 0, 0, 0.2574], ["O", "18h", 0.1587, 0.8413, 0.0718]], "relaxed_in": "r²SCAN+rVV10", "starting_structure": "a calculated one from the Alexandria database"}, "values": {"has_imaginary_modes": false, "highest_frequency_cm-1": 652, "optical_frequencies_at_gamma_cm-1": [143, 143, 191, 210, 228, 228, 300, 372, 372, 373, 373, 461, 491, 513, 513, 522, 522, 543, 547, 557, 557, 566, 575, 575, 580, 582, 588, 588, 592, 592, 620, 620, 620], "highest_longitudinal_frequency_at_gamma_cm-1": 634, "frequencies_at_zone_boundary_cm-1": {"q = (0, 0, 3/2)": [32, 32, 62, 149, 149, 191, 218, 228, 228, 301, 372, 372, 388, 388, 477, 503, 516, 516, 516, 516, 533, 547, 557, 565, 565, 573, 576, 576, 582, 582, 587, 587, 588, 614, 614, 625], "q = (1/2, 0, 1/2)": [76, 76, 118, 126, 141, 164, 181, 201, 213, 269, 314, 354, 408, 454, 463, 502, 504, 511, 520, 520, 537, 547, 551, 558, 563, 564, 580, 584, 587, 595, 604, 605, 606, 632, 637, 651], "q = (0, 1/2, 1)": [77, 85, 121, 132, 144, 173, 180, 201, 212, 270, 313, 355, 397, 469, 472, 500, 508, 513, 527, 529, 542, 544, 548, 549, 560, 571, 575, 580, 580, 592, 595, 609, 611, 622, 636, 643]}, "dispersion_cm-1": {"(ζ, 0, 0)": {"ζ = 0": [0, 0, 0, 143, 143, 191, 210, 228, 228, 300, 372, 373, 373, 373, 461, 491, 513, 513, 522, 543, 546, 547, 557, 558, 566, 575, 575, 580, 582, 588, 590, 592, 620, 620, 620, 634], "ζ = 3/4*": [51, 64, 105, 130, 138, 183, 191, 216, 231, 278, 343, 358, 403, 418, 485, 493, 499, 515, 516, 533, 538, 545, 564, 565, 567, 567, 576, 579, 581, 586, 594, 599, 609, 617, 626, 635], "ζ = 3/2": [77, 85, 121, 132, 144, 173, 180, 201, 212, 270, 313, 355, 397, 469, 472, 500, 508, 513, 527, 529, 542, 544, 548, 549, 560, 571, 575, 580, 580, 592, 595, 609, 611, 622, 636, 643]}, "(ζ, ζ, 0)": {"ζ = 0": [0, 0, 0, 143, 143, 191, 210, 228, 228, 300, 372, 373, 373, 373, 461, 491, 513, 513, 522, 543, 546, 547, 557, 558, 566, 575, 575, 580, 582, 588, 590, 592, 620, 620, 620, 634], "ζ = 1/3*": [79, 83, 99, 149, 154, 155, 178, 204, 233, 234, 332, 333, 431, 437, 465, 506, 510, 515, 519, 529, 544, 548, 548, 556, 562, 568, 575, 586, 586, 593, 595, 599, 618, 626, 626, 652], "ζ = 1/2": [77, 85, 121, 132, 144, 173, 180, 201, 212, 270, 313, 355, 397, 469, 472, 500, 508, 513, 527, 529, 542, 544, 548, 549, 560, 571, 575, 580, 580, 592, 595, 609, 611, 622, 636, 643]}, "(0, 0, ζ)": {"ζ = 0": [0, 0, 0, 143, 143, 191, 210, 228, 228, 300, 372, 372, 373, 373, 461, 492, 513, 513, 522, 522, 543, 547, 557, 557, 566, 575, 575, 580, 588, 588, 591, 592, 592, 620, 620, 621], "ζ = 3/4*": [12, 12, 45, 146, 146, 191, 213, 228, 228, 301, 372, 372, 380, 380, 468, 496, 515, 515, 518, 518, 538, 547, 560, 560, 562, 575, 578, 578, 585, 585, 586, 586, 593, 620, 620, 622], "ζ = 3/2": [32, 32, 62, 149, 149, 191, 218, 228, 228, 301, 372, 372, 388, 388, 477, 503, 516, 516, 516, 516, 533, 547, 557, 565, 565, 573, 576, 576, 582, 582, 587, 587, 588, 614, 614, 625]}}, "density_of_states": {"bin_width_cm-1": 40, "percent_of_modes": [1, 3, 4, 6, 6, 5, 2, 1, 4, 2, 3, 3, 11, 13, 22, 11, 2]}, "mean_frequency_cm-1": 431, "mean_frequency_by_element_cm-1": {"Co": 341, "Pt": 206, "O": 526}, "debye_temperature_of_the_mean_frequency_K": 826, "widest_gap_cm-1": 12, "branch_groups": [{"branches": 10, "range_cm-1": [0, 301], "kinetic_energy_percent": {"Pt": 77, "O": 14}}, {"branches": 26, "range_cm-1": [313, 652], "kinetic_energy_percent": {"O": 87}}], "zero_point_energy_meV_per_atom": 80.1, "vibrational_free_energy_meV_per_atom": {"50 K": 80, "100 K": 79, "200 K": 72, "298 K": 59, "600 K": -12, "1000 K": -161}, "vibrational_entropy_J_per_K_mol_atoms": {"50 K": 1.2, "100 K": 3.7, "200 K": 9.4, "298 K": 15.3, "600 K": 29.5, "1000 K": 41.5}, "isochoric_heat_capacity_J_per_K_mol_atoms": {"50 K": 2.2, "100 K": 5.3, "200 K": 12.2, "298 K": 17.2, "600 K": 22.5, "1000 K": 24.0}, "isochoric_specific_heat_at_298_K_J_per_g_K": 0.267, "mean_on_site_force_constant_N_per_m": {"Co": 472, "Pt": 707, "O": 273}, "rms_displacement_along_one_axis_at_298_K_Å": null, "rms_displacement_along_one_axis_at_0_K_Å": null, "rms_displacement_by_axis_at_298_K_Å": null}, "ground_state": {"method": "r²SCAN+rVV10", "program": "dft", "energy_above_hull_meV_per_atom": 98, "magnetic_order": "antiferromagnetic", "kind_of_order_is_decided_in_this_method": false}, "notes_on_the_results": {"notes": ["No mode is imaginary at the wavevectors that were calculated. Between them the interpolation dips to 7i cm⁻¹ in a few modes, which is probably its own error. Calculated directly at q = (0, 0, 3/8), where it gave 6i, the lowest mode is 12 cm⁻¹.", "The zone's boundary is listed only where a wave doubles the cell. The softest mode there has 76% of its kinetic energy on Pt and 16% on O, and moves the atoms mostly perpendicular to c.", "The displacements are unsettled and may be far off, and the sums at 50 to 200 K are less sure than the rest, since they rest on the longest waves, which the interpolation makes too soft.", "The forces are those of its calculated antiferromagnetic order at 0 K.", "The dispersion's lines are in the reciprocal axes of the conventional cell, and run from Γ up to the wave that doubles the primitive cell. A point with * is interpolated, which is least sure for the lowest branches, and can make a real mode imaginary. At ζ = 0 the longitudinal modes have their shift for that direction. Here the interpolation may well make the lowest modes too soft.", "The remaining notes are on the crystal's structure and ground state.", "The magnetic order is undecided, since the lowest states are too close to rank with confidence."]}, "run_times": {"this_property": ["r²SCAN+rVV10 single point, 47 runs (spin-polarised): from 15 s (24 atoms, 196 k-points) to 11 min (96 atoms, 49 k-points) on 16 vCPUs, summing to 2.2 h.", "PBEsol+U single point, 4 runs (24 atoms, spin-polarised): from 6 s to 11 s (both of those: 32 k-points) on 4 vCPUs (AMD EPYC), summing to 31 s.", "PBEsol+U single point (24 atoms, 200 k-points, spin-polarised): 11 s on 16 vCPUs (AMD EPYC).", "PBEsol+U search for the lowest filling of the orbitals, 2 runs (24 atoms, 16 k-points, spin-polarised, light settings): 10 to 27 s each on 4 vCPUs (AMD EPYC).", "PBEsol+U relaxation, 3 runs (24 atoms, spin-polarised): from 9 s (64 k-points, 2 steps) to 25 s (108 k-points, 9 steps) on 16 vCPUs (AMD EPYC), summing to 50 s.", "PBEsol+U single point with band energies, 2 runs (24 atoms, 196 k-points, spin-polarised): 16 s (bands at 41 k-points) and 22 s (bands at 50 k-points) on 16 vCPUs (AMD EPYC).", "PBEsol+U DFPT permittivity and Born charges with their ground state (24 atoms, 196 k-points, further k-points of its own for the field's response, spin-polarised): 92 s on 16 vCPUs (AMD EPYC).", "phonopy, phonon spectrum and thermal properties from given force constants (12 atoms): 3 s on 4 vCPUs (AMD EPYC).", "phonopy, phonon density of states from given force constants (12 atoms): 2 s on 4 vCPUs (AMD EPYC).", "phonopy, phonon dispersion from given force constants (12 atoms): 2 s on 4 vCPUs (AMD EPYC).", "Together these used 36 vCPU-hours."]}}